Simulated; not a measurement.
{"formula": "MgPt6Al", "space_group": "P4/mmm", "property": "orbital make-up of the electronic states", "method": {"name": "r²SCAN, with Löwdin's projections of the states", "program": "our DFT code", "known_error": "In our tests on 61 crystals, our DFT code and VASP agreed within 0.05 eV on a centre and 1 point on a share nine times in ten, but another choice of orbitals often changes a share by 10 to 60% of itself, and typically moves a centre by 0.1 eV, or by 0.3 for an early metal's d and 0.7 for a metal's p."}, "notes": ["Our DFT code projects the states on free atoms' orbitals, made orthogonal by Löwdin's method, and our own script averages over energy, so counts and shares are approximate.", "A shell's centre is the mean energy of the middle 80% of its filled states, over all its element's atoms, and its marks are the means around their 10% and 90% points. Its count includes its share of the bonds, so a formally empty shell has one too.", "Energies are from the Fermi level, and states are counted down to −12 eV, or −17 for Al 3p. A shell may have gaps between its marks, so its centre is a mean and needn't be a level. Weight in a distant band can pull a mark far out, and the centre too.", "Densities of states are of both spins, and are converged to about 5%, except beside narrow peaks and in dips. Those at the Fermi level are averaged over about 0.1 eV, so beside a steep edge they take in its tail.", "The rest of the states lies in shells that aren't named, such as most elements' outer s, or in no orbital, as between the atoms. Most metals' empty p shells aren't projected on, so their neighbours' counts and shares take in part of that weight.", "These states are calculated without spin–orbit coupling, which would split Pt 5d."], "values": {"filled_shells": {"Pt 5d": {"electrons_per_atom": 9.0, "centre_eV": -3.46, "lower_mark_eV": -5.9, "upper_mark_eV": -1.1}, "Al 3p": {"electrons_per_atom": 2.1, "centre_eV": -5.04, "lower_mark_eV": -7.9, "upper_mark_eV": -1.5}}, "states_at_the_fermi_level_per_eV_per_atom": 0.73, "mean_states_per_eV_per_atom_in_ranges_from_the_fermi_level": {"−1.5 to 0 eV": 0.8, "−0.3 to 0 eV": 0.68, "0 to 0.3 eV": 0.68, "0 to 1.5 eV": 0.29}, "shares_at_the_fermi_level_percent": {"Pt 5d": 84, "Al 3p": 2, "the rest": 15}, "states_at_the_fermi_level_per_eV_per_atom_of_its_element": {"Pt 5d": 0.81, "Al 3p": 0.11}}, "structure": {"cell": {"a": 3.911, "c": 7.808}, "sites": [["Mg", "1a", 0, 0, 0], ["Pt", "1c", 0.5, 0.5, 0], ["Pt", "1d", 0.5, 0.5, 0.5], ["Pt", "4i", 0, 0.5, 0.2554], ["Al", "1b", 0, 0, 0.5]], "relaxed_in": "r²SCAN", "starting_structure": "a calculated one from the Alexandria database"}, "ground_state": {"method": "r²SCAN", "program": "our DFT code", "energy_above_hull_meV_per_atom": 8, "magnetic_order": "none"}, "notes_on_the_results": {"notes": ["Within 1.5 eV of the Fermi level the density of states, per eV and atom and averaged over about 0.1 eV, is highest (1.44) at the lower end of that range. Within 1.5 eV of the Fermi level it is lowest (0.072) at +1.10 eV."]}, "run_times": {"this_property": ["Our DFT code, r²SCAN single point with density of states (8 atoms, 405 k-points, 2,601-point k-mesh for the density of states): 12 s on 16 vCPUs (AMD EPYC)."]}}